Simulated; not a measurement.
{"series": "Re through sheets with a divacancy", "what_changes": "the sheet", "about": "These values are gathered from the members' own records, and the series may have further members that aren't given here. A pair of members is compared in the methods that have both. The methods disagree on it if two put it in opposite orders, each by more than any stated margin, and it's otherwise too close to tell if one is within that margin. Signs are counted likewise. A percentage is null where the mean size is within the margin. Agreement between methods doesn't show that they're right.", "quantities": [{"quantity": "the barrier for one neutral atom to pass through, from where it lands on the upper face (0 where it falls into the opening; a low one can hide a deep trap, as it leaves out the energy to get away), in eV", "methods_and_checks": ["Plane-wave PAW DFT in our DFT code, on a neutral, free-standing sheet. r²SCAN+rVV10 (in TaS₂ and NbS₂, rev-vdW-DF2) relaxed the minima and paths, which the learned potential PET-MAD-S 1.6 proposed, and the other functionals are single points at its structures. The barriers are unchecked, as we found no measured one for a metal's passage through a known opening. Against related measurements, mostly on supported sheets or bulk crystals, r²SCAN+rVV10 missed two of our marks. Taking a top under the free atom's energy plus 0.3 eV as passable, it gave 4 of 5 reported outcomes (3 of them inferred with DFT's help), but not the only one that was blocked, Au at bilayer silica. For K on graphene it gave a binding 46% (0.46 eV) stronger, and a height just over 7% lower, than those on graphite, against marks of 25% and 7%. It met our marks on 6 bond lengths in graphene's holes (1.2% off on average; 4 are EXAFS fits of N-doped carbon powders) and on adatoms' sites and magnetism (5 of 6 right, but not Co's site). The search can miss a lower path or minimum. A second one, with other random starts and twice the effort, moved 5 of 58 random cases' barriers by over 0.1 eV: one down by 0.4 eV (53%), and four up by 8 to 14%. Another learned potential led DFT to a barrier over 0.1 eV lower in 2 of 27 (by 4 to 5%), and to such a deeper minimum in 1 of 28 (by 7% of its binding). Cells about twice as large moved 10 barriers by 0.05 eV on average (1.5% of their mean, but 45% of the smallest), and their binding energies by up to 7%, though the cases that depend most on the k-mesh weren't among them. In 4 cases VASP, on the same structures, differed by up to 0.02 eV in the barrier (at most 8%) and up to 0.13 eV in the binding energy (29% of that one)."], "members": [{"member": "graphene", "note": "In r²SCAN+rVV10 the opening holds the atom 8.2 eV more tightly than the perfect sheet does, so getting away costs more than passing.", "r²SCAN+rVV10": 1.54, "HSE06+rVV10": 1.48, "rev-vdW-DF2": 1.63, "RPBE": 1.74}, {"member": "monolayer h-BN", "note": "In r²SCAN+rVV10 the cell's moment is 1 μB at the upper landing and 3 at the top, so the barrier assumes that the spin changes freely on the way. In r²SCAN+rVV10 the opening holds the atom 8.5 eV more tightly than the perfect sheet does, so getting away costs more than passing.", "r²SCAN+rVV10": 0.9, "HSE06+rVV10": 0.75, "rev-vdW-DF2": 1.14, "RPBE": 1.04}], "agreement": {"margin": 0.1, "all methods": {"on_each_member's_sign": {"agree": 2, "disagree": 0}, "on_each_pair's_order": {"agree": 1, "disagree": 0}}, "HSE06+rVV10 against r²SCAN+rVV10": {"on_each_member's_sign": {"agree": 2, "disagree": 0}, "on_each_pair's_order": {"agree": 1, "disagree": 0}, "mean_difference": -0.105, "mean_absolute_difference_as_percent_of_the_mean_size": 8.6, "mean_absolute_difference_in_changes_between_members_as_percent_of_their_mean_size": 14.1}, "rev-vdW-DF2 against r²SCAN+rVV10": {"on_each_member's_sign": {"agree": 2, "disagree": 0}, "on_each_pair's_order": {"agree": 1, "disagree": 0}, "mean_difference": 0.165, "mean_absolute_difference_as_percent_of_the_mean_size": 13.5, "mean_absolute_difference_in_changes_between_members_as_percent_of_their_mean_size": 23.4}, "RPBE against r²SCAN+rVV10": {"on_each_member's_sign": {"agree": 2, "disagree": 0}, "on_each_pair's_order": {"agree": 1, "disagree": 0}, "mean_difference": 0.17, "mean_absolute_difference_as_percent_of_the_mean_size": 13.9, "mean_absolute_difference_in_changes_between_members_as_percent_of_their_mean_size": 9.4}}}, {"quantity": "the atom's binding energy in the deepest minimum that was found at the opening with the sheet's atoms in their places, from the free atom (positive where it binds), in eV", "methods_and_checks": ["Plane-wave PAW DFT in our DFT code, on a neutral, free-standing sheet. r²SCAN+rVV10 (in TaS₂ and NbS₂, rev-vdW-DF2) relaxed the minima and paths, which the learned potential PET-MAD-S 1.6 proposed, and the other functionals are single points at its structures. The barriers are unchecked, as we found no measured one for a metal's passage through a known opening. Against related measurements, mostly on supported sheets or bulk crystals, r²SCAN+rVV10 missed two of our marks. Taking a top under the free atom's energy plus 0.3 eV as passable, it gave 4 of 5 reported outcomes (3 of them inferred with DFT's help), but not the only one that was blocked, Au at bilayer silica. For K on graphene it gave a binding 46% (0.46 eV) stronger, and a height just over 7% lower, than those on graphite, against marks of 25% and 7%. It met our marks on 6 bond lengths in graphene's holes (1.2% off on average; 4 are EXAFS fits of N-doped carbon powders) and on adatoms' sites and magnetism (5 of 6 right, but not Co's site). The search can miss a lower path or minimum. A second one, with other random starts and twice the effort, moved 5 of 58 random cases' barriers by over 0.1 eV: one down by 0.4 eV (53%), and four up by 8 to 14%. Another learned potential led DFT to a barrier over 0.1 eV lower in 2 of 27 (by 4 to 5%), and to such a deeper minimum in 1 of 28 (by 7% of its binding). Cells about twice as large moved 10 barriers by 0.05 eV on average (1.5% of their mean, but 45% of the smallest), and their binding energies by up to 7%, though the cases that depend most on the k-mesh weren't among them. In 4 cases VASP, on the same structures, differed by up to 0.02 eV in the barrier (at most 8%) and up to 0.13 eV in the binding energy (29% of that one)."], "members": [{"member": "graphene", "r²SCAN+rVV10": 8.39, "HSE06+rVV10": 8.18, "rev-vdW-DF2": 8.02, "RPBE": 6.83}, {"member": "monolayer h-BN", "r²SCAN+rVV10": 8.73, "HSE06+rVV10": 8.63, "rev-vdW-DF2": 8.71, "RPBE": 7.68}], "agreement": {"margin": 0.1, "all methods": {"on_each_member's_sign": {"agree": 2, "disagree": 0}, "on_each_pair's_order": {"agree": 1, "disagree": 0}}, "HSE06+rVV10 against r²SCAN+rVV10": {"on_each_member's_sign": {"agree": 2, "disagree": 0}, "on_each_pair's_order": {"agree": 1, "disagree": 0}, "mean_difference": -0.155, "mean_absolute_difference_as_percent_of_the_mean_size": 1.8, "mean_absolute_difference_in_changes_between_members_as_percent_of_their_mean_size": 32.4}, "rev-vdW-DF2 against r²SCAN+rVV10": {"on_each_member's_sign": {"agree": 2, "disagree": 0}, "on_each_pair's_order": {"agree": 1, "disagree": 0}, "mean_difference": -0.195, "mean_absolute_difference_as_percent_of_the_mean_size": 2.3, "mean_absolute_difference_in_changes_between_members_as_percent_of_their_mean_size": 102.9}, "RPBE against r²SCAN+rVV10": {"on_each_member's_sign": {"agree": 2, "disagree": 0}, "on_each_pair's_order": {"agree": 1, "disagree": 0}, "mean_difference": -1.31, "mean_absolute_difference_as_percent_of_the_mean_size": 15.2, "mean_absolute_difference_in_changes_between_members_as_percent_of_their_mean_size": 150.0}}}]}